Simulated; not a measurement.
{"material": "monolayer WSSe (Se side down) on Ir(110)", "family": "contacts to monolayer semiconductors", "design": {"channel": "Se-down-WSSe", "contact": "Ir", "face": "(110)"}, "system": "monolayer WSSe (Se side down) on Ir(110)", "channel": "WSSe (Se side down)", "contact": "Ir", "contact_structure": "fcc", "contact_face": "(110)", "method": "One unstrained sheet on a slab of the contact, relaxed in r²SCAN+rVV10 by our DFT code, with 0.1 eV of Gaussian smearing, from a structure that the learned potential PET-MAD had chosen and relaxed. The Fermi level and the electrostatic potential are from r²SCAN+rVV10 single points in our DFT code. The work of separation is from r²SCAN+rVV10 single points on the whole and its two parts, in our DFT code. The free sheet's HSE06 band edges, from our DFT code, with corrections for spin–orbit coupling and the k-mesh from r²SCAN+rVV10 in VASP 6.6.1 (our patched build), are placed by the electrostatic potential at the sheet's innermost atoms. The values are the cells' weighted mean. The sheet can shift the work function even of this contact's underside, so that is taken from a single point on each bare slab, with the contact's atoms left in place, in r²SCAN+rVV10 in our DFT code. The change in the vacuum level is counted from that bare underside too, so it includes any change that the sheet makes by moving the contact's top atoms.", "check_against_measurements": {"summary": "Against published spectra of 18 monolayers on clean conductors (such as those of Bruix et al.), hole barriers were 0.20 eV off (root mean square, and 0.64 at worst), and the change from one channel to another 0.13 eV off, while three monolayer transistors' electron barriers (Xing et al. and Liu et al.) were 0.16 to 0.63 eV under the calculated ones. The change from one contact to another is much less sure: in those spectra it was 0.23 eV off, no better than predicting no change (0.20), and in devices, mostly of thicker flakes that were calculated as one sheet, it was 0.34 eV off against 0.42, a gain that rests on one laboratory's series, with only 5 of 14 large calculated changes measured at half their size or more. One more measured contact gave no result, as its relaxation didn't settle. A later comparison, with one spectrum each of MoSSe, WSSe, PtTe₂, phosphorene, arsenene and PbI₂ (such as that of Sakano et al.), was worse: their hole barriers were 0.38 eV off (0.73 for phosphorene), and a change of channel 0.41 eV, against 0.73 for predicting none. Beyond those, only the dichalcogenides of Mo and W, PtSe₂, InSe and GaSe were compared. The other properties, the metallic compounds and most of the other contacts weren't.", "properties": {"electron barrier": {"bar": "missed, with an error of 0.23 eV in a change of contact in spectra, against 0.20 for predicting no change, though it met the bar in devices and, over all the spectra, for a change of channel", "least_change_taken_as_resolved": "0.45 eV"}, "hole barrier": {"bar": "missed, with an error of 0.23 eV in a change of contact in spectra, against 0.20 for predicting no change, though it met the bar in devices and, over all the spectra, for a change of channel", "least_change_taken_as_resolved": "0.45 eV"}}, "failed": {"a barrier's change between two contacts, against spectra": "an error in a change of 0.23 eV, against a bar of 0.40 and 0.20 for predicting no change, though it beat that against devices"}}, "limits": "This is an ideal, clean and static contact to an undoped sheet, unlike a metal that is evaporated straight onto one. The free sheet's edges are moved rigidly, which leaves out the contact's screening of the gap and the mixing of their states. Barriers read from transistors can be far lower. Only pure Fe, Co and Ni have spin, and no charge density wave is looked for, though a contact's free top layer can relax into one. A thin slab's work function and the change in its vacuum level swing with its thickness, and the sheet can settle differently on each slab. Here the two slabs' changes are 0.03 eV apart (0.7% of the work function).", "notes": ["its edges are moved with the potential at its middle, so once carriers enter a band that lies on one side, the barriers can be off by about 0.3 eV"], "caution": "Some of these results are doubtful; see the notes after them.", "definitions": "The electron barrier is the sheet's conduction edge less the Fermi level, and the hole barrier the Fermi level less its valence edge. The spacing is between the two facing planes of atoms. The work of separation parts the two without letting either relax.", "free_sheet": {"structure": "Janus 2H", "lattice_A": [3.233, 3.233], "ionisation_energy_eV": 5.216, "electron_affinity_eV": 3.286}, "values": {"electron_barrier_eV": 1.037, "hole_barrier_eV": 0.893, "work_function_of_slab_underside_eV": 4.983, "vacuum_level_change_on_adding_sheet_eV": -0.002, "rigid_work_of_separation_J_per_m2": 1.697, "spacing_between_outer_planes_A": 2.318}, "cells": [{"contact_thickness": "6 planes", "contact_strains": [0.0329, -0.016], "area_A2": 63.36, "weight": 0.5, "values": {"electron_barrier_eV": 0.998, "hole_barrier_eV": 0.932, "work_function_of_slab_underside_eV": 4.927, "vacuum_level_change_on_adding_sheet_eV": 0.015, "rigid_work_of_separation_J_per_m2": 1.761, "spacing_between_outer_planes_A": 2.326}, "largest_force_eV_per_A": 0.012, "structure_from_learned_potential": {"cell_A": [[0.0, 5.6, 0.0], [-11.315, -2.8, 0.0], [0.0, 0.0, 26.201]], "symbols": ["W", "S", "Se", "W", "S", "Se", "W", "S", "Se", "W", "S", "Se", "W", "S", "Se", "W", "S", "Se", "W", "S", "Se", "Ir", "Ir", "Ir", "Ir", "Ir", "Ir", "Ir", "Ir", "Ir", "Ir", "Ir", "Ir", "Ir", "Ir", "Ir", "Ir", "Ir", "Ir", "Ir", "Ir", "Ir", "Ir", "Ir", "Ir", "Ir", "Ir", "Ir", "Ir", "Ir", "Ir", "Ir", "Ir", "Ir", "Ir", "Ir", "Ir"], "positions_A": [[-20.288, 1.002, 17.63], [-20.28, 2.855, 19.185], [-20.226, 2.849, 15.918], [-17.043, 1.004, 17.642], [-17.044, 2.856, 19.201], [-17.053, 2.849, 15.936], [-18.655, 3.782, 17.668], [-18.67, 5.669, 19.178], [-18.665, 5.64, 15.98], [-13.798, 1.002, 17.626], [-13.811, 2.856, 19.178], [-13.87, 2.852, 15.916], [-15.439, 3.784, 17.663], [-15.415, 5.67, 19.174], [-15.422, 5.642, 15.973], [-10.556, 0.991, 17.634], [-10.593, 2.864, 19.162], [-10.61, 2.851, 15.943], [-12.218, 3.793, 17.629], [-12.184, 5.662, 19.161], [-12.156, 5.652, 15.934], [0.05, 0.001, 13.564], [-3.721, -0.001, 13.574], [-7.58, -0.002, 13.572], [-0.057, 2.802, 13.568], [-3.798, 2.802, 13.561], [-7.531, 2.802, 13.561], [-9.43, 1.392, 12.286], [-1.884, 4.205, 12.286], [-5.658, 4.216, 12.3], [-9.433, -1.392, 12.288], [-1.886, 1.394, 12.284], [-5.658, 1.386, 12.296], [-7.544, 0.0, 10.968], [0.0, 2.8, 10.968], [-3.772, 2.8, 10.968], [-7.544, 2.8, 10.968], [0.0, 0.0, 10.968], [-3.772, 0.0, 10.968], [-5.658, -1.4, 9.574], [-9.43, -1.4, 9.574], [-1.886, 1.4, 9.574], [-5.658, 1.4, 9.574], [-9.43, 1.4, 9.574], [-1.886, 4.2, 9.574], [-3.772, 2.8, 8.187], [-7.544, 2.8, 8.187], [0.0, 0.0, 8.187], [-3.772, 0.0, 8.187], [-7.544, 0.0, 8.187], [0.0, 2.8, 8.187], [-1.886, 1.4, 7.0], [-5.658, 1.4, 7.0], [-9.43, 1.4, 7.0], [-1.886, 4.2, 7.0], [-5.658, -1.4, 7.0], [-9.43, -1.4, 7.0]]}, "structure_after_dft": {"cell_A": [[0.0, 5.6, 0.0], [-11.315, -2.8, 0.0], [0.0, 0.0, 26.201]], "symbols": ["W", "S", "Se", "W", "S", "Se", "W", "S", "Se", "W", "S", "Se", "W", "S", "Se", "W", "S", "Se", "W", "S", "Se", "Ir", "Ir", "Ir", "Ir", "Ir", "Ir", "Ir", "Ir", "Ir", "Ir", "Ir", "Ir", "Ir", "Ir", "Ir", "Ir", "Ir", "Ir", "Ir", "Ir", "Ir", "Ir", "Ir", "Ir", "Ir", "Ir", "Ir", "Ir", "Ir", "Ir", "Ir", "Ir", "Ir", "Ir", "Ir", "Ir"], "positions_A": [[-20.289, 1.017, 17.596], [-20.265, 2.862, 19.15], [-20.202, 2.862, 15.876], [-17.036, 1.031, 17.604], [-17.041, 2.86, 19.178], [-17.047, 2.865, 15.869], [-18.639, 3.783, 17.643], [-18.663, 5.685, 19.127], [-18.664, 5.646, 15.939], [-13.786, 1.014, 17.597], [-13.815, 2.866, 19.143], [-13.886, 2.863, 15.884], [-15.447, 3.788, 17.642], [-15.411, 5.686, 19.128], [-15.405, 5.648, 15.934], [-10.539, 1.002, 17.609], [-10.593, 2.878, 19.121], [-10.628, 2.86, 15.906], [-12.221, 3.806, 17.602], [-12.17, 5.675, 19.122], [-12.125, 5.662, 15.899], [0.057, -0.001, 13.571], [-3.712, -0.005, 13.588], [-7.587, -0.004, 13.586], [-0.065, 2.799, 13.575], [-3.797, 2.8, 13.566], [-7.528, 2.803, 13.566], [-9.428, 1.399, 12.287], [-1.879, 4.204, 12.282], [-5.655, 4.21, 12.302], [-9.437, -1.395, 12.286], [-1.89, 1.4, 12.282], [-5.659, 1.394, 12.304], [-7.544, 0.0, 10.968], [0.0, 2.8, 10.968], [-3.772, 2.8, 10.968], [-7.544, 2.8, 10.968], [0.0, 0.0, 10.968], [-3.772, 0.0, 10.968], [-5.658, -1.4, 9.61], [-9.43, -1.4, 9.61], [-1.886, 1.4, 9.61], [-5.658, 1.4, 9.61], [-9.43, 1.4, 9.61], [-1.886, 4.2, 9.61], [-3.772, 2.8, 8.197], [-7.544, 2.8, 8.197], [0.0, 0.0, 8.197], [-3.772, 0.0, 8.197], [-7.544, 0.0, 8.197], [0.0, 2.8, 8.197], [-1.886, 1.4, 7.032], [-5.658, 1.4, 7.032], [-9.43, 1.4, 7.032], [-1.886, 4.2, 7.032], [-5.658, -1.4, 7.032], [-9.43, -1.4, 7.032]]}}, {"contact_thickness": "7 planes", "contact_strains": [0.0329, -0.016], "area_A2": 63.36, "weight": 0.5, "values": {"electron_barrier_eV": 1.075, "hole_barrier_eV": 0.855, "work_function_of_slab_underside_eV": 5.038, "vacuum_level_change_on_adding_sheet_eV": -0.019, "rigid_work_of_separation_J_per_m2": 1.633, "spacing_between_outer_planes_A": 2.311}, "largest_force_eV_per_A": 0.015, "structure_from_learned_potential": {"cell_A": [[0.0, 5.6, 0.0], [-11.315, -2.8, 0.0], [0.0, 0.0, 27.568]], "symbols": ["W", "S", "Se", "W", "S", "Se", "W", "S", "Se", "W", "S", "Se", "W", "S", "Se", "W", "S", "Se", "W", "S", "Se", "Ir", "Ir", "Ir", "Ir", "Ir", "Ir", "Ir", "Ir", "Ir", "Ir", "Ir", "Ir", "Ir", "Ir", "Ir", "Ir", "Ir", "Ir", "Ir", "Ir", "Ir", "Ir", "Ir", "Ir", "Ir", "Ir", "Ir", "Ir", "Ir", "Ir", "Ir", "Ir", "Ir", "Ir", "Ir", "Ir", "Ir", "Ir", "Ir", "Ir", "Ir", "Ir"], "positions_A": [[-14.464, 0.992, 19.015], [-14.495, 2.869, 20.537], [-14.502, 2.85, 17.323], [-11.246, 0.983, 19.041], [-11.251, 2.872, 20.551], [-11.249, 2.842, 17.352], [-12.87, 3.805, 19.006], [-12.868, 5.658, 20.563], [-12.827, 5.651, 17.297], [-8.028, 0.99, 19.026], [-8.001, 2.871, 20.541], [-8.004, 2.848, 17.334], [-9.628, 3.806, 19.01], [-9.629, 5.658, 20.568], [-9.655, 5.652, 17.302], [-4.8, 0.999, 18.997], [-4.776, 2.863, 20.536], [-4.737, 2.856, 17.296], [-6.384, 3.802, 18.995], [-6.4, 5.66, 20.542], [-6.451, 5.656, 17.29], [0.002, 0.002, 14.936], [-3.736, 0.0, 14.936], [-7.498, -0.002, 14.953], [-0.01, 2.797, 14.954], [-3.821, 2.8, 14.949], [-7.575, 2.802, 14.935], [-9.43, 1.382, 13.679], [-1.886, 4.184, 13.675], [-5.656, 4.202, 13.669], [-9.429, -1.382, 13.683], [-1.889, 1.415, 13.678], [-5.66, 1.396, 13.668], [-7.544, 0.0, 12.306], [0.0, 2.8, 12.306], [-3.772, 2.8, 12.306], [-7.544, 2.8, 12.306], [0.0, 0.0, 12.306], [-3.772, 0.0, 12.306], [-5.658, -1.4, 10.952], [-9.43, -1.4, 10.952], [-1.886, 1.4, 10.952], [-5.658, 1.4, 10.952], [-9.43, 1.4, 10.952], [-1.886, 4.2, 10.952], [-3.772, 2.8, 9.596], [-7.544, 2.8, 9.596], [0.0, 0.0, 9.596], [-3.772, 0.0, 9.596], [-7.544, 0.0, 9.596], [0.0, 2.8, 9.596], [-1.886, 1.4, 8.215], [-5.658, 1.4, 8.215], [-9.43, 1.4, 8.215], [-1.886, 4.2, 8.215], [-5.658, -1.4, 8.215], [-9.43, -1.4, 8.215], [0.0, 0.0, 7.0], [-3.772, 0.0, 7.0], [-7.544, 0.0, 7.0], [0.0, 2.8, 7.0], [-3.772, 2.8, 7.0], [-7.544, 2.8, 7.0]]}, "structure_after_dft": {"cell_A": [[0.0, 5.6, 0.0], [-11.315, -2.8, 0.0], [0.0, 0.0, 27.568]], "symbols": ["W", "S", "Se", "W", "S", "Se", "W", "S", "Se", "W", "S", "Se", "W", "S", "Se", "W", "S", "Se", "W", "S", "Se", "Ir", "Ir", "Ir", "Ir", "Ir", "Ir", "Ir", "Ir", "Ir", "Ir", "Ir", "Ir", "Ir", "Ir", "Ir", "Ir", "Ir", "Ir", "Ir", "Ir", "Ir", "Ir", "Ir", "Ir", "Ir", "Ir", "Ir", "Ir", "Ir", "Ir", "Ir", "Ir", "Ir", "Ir", "Ir", "Ir", "Ir", "Ir", "Ir", "Ir", "Ir", "Ir"], "positions_A": [[-14.449, 1.002, 18.987], [-14.493, 2.886, 20.491], [-14.515, 2.862, 17.286], [-11.241, 0.984, 19.004], [-11.248, 2.888, 20.492], [-11.248, 2.852, 17.307], [-12.872, 3.829, 18.968], [-12.856, 5.668, 20.525], [-12.815, 5.665, 17.231], [-8.039, 0.997, 18.995], [-8.002, 2.888, 20.493], [-7.987, 2.858, 17.294], [-9.623, 3.832, 18.969], [-9.633, 5.667, 20.532], [-9.658, 5.664, 17.226], [-4.805, 1.015, 18.969], [-4.765, 2.879, 20.498], [-4.716, 2.869, 17.263], [-6.375, 3.818, 18.968], [-6.408, 5.677, 20.504], [-6.465, 5.668, 17.256], [0.003, -0.0, 14.933], [-3.743, -0.001, 14.943], [-7.512, -0.002, 14.969], [-0.006, 2.799, 14.986], [-3.807, 2.797, 14.96], [-7.567, 2.799, 14.939], [-9.43, 1.384, 13.669], [-1.884, 4.188, 13.665], [-5.652, 4.204, 13.658], [-9.425, -1.38, 13.669], [-1.891, 1.417, 13.664], [-5.663, 1.399, 13.656], [-7.544, 0.0, 12.309], [0.0, 2.8, 12.309], [-3.772, 2.8, 12.309], [-7.544, 2.8, 12.309], [0.0, 0.0, 12.309], [-3.772, 0.0, 12.309], [-5.658, -1.4, 10.968], [-9.43, -1.4, 10.968], [-1.886, 1.4, 10.968], [-5.658, 1.4, 10.968], [-9.43, 1.4, 10.968], [-1.886, 4.2, 10.968], [-3.772, 2.8, 9.622], [-7.544, 2.8, 9.622], [0.0, 0.0, 9.622], [-3.772, 0.0, 9.622], [-7.544, 0.0, 9.622], [0.0, 2.8, 9.622], [-1.886, 1.4, 8.237], [-5.658, 1.4, 8.237], [-9.43, 1.4, 8.237], [-1.886, 4.2, 8.237], [-5.658, -1.4, 8.237], [-9.43, -1.4, 8.237], [0.0, 0.0, 7.03], [-3.772, 0.0, 7.03], [-7.544, 0.0, 7.03], [0.0, 2.8, 7.03], [-3.772, 2.8, 7.03], [-7.544, 2.8, 7.03]]}}], "notes_on_the_results": {"notes": ["the sheet is polar, so its ionisation energy and affinity are those of the side that faces the contact; on the free sheet's far side the vacuum level differs from that side's by +0.71 eV, in r²SCAN+rVV10", "the sheet is chemically bound, by over 1 J/m², so mixed states may lie in its gap, and the barriers only say where the free sheet's edges would lie"]}, "run_times": ["starting structure from the learned potential PET-MAD, 2 runs (57 to 63 atoms): 31 to 36 s each on 16 vCPUs (Intel Xeon).", "r²SCAN+rVV10 relaxation in our DFT code, 2 runs (57 to 63 atoms): 663 to 747 s each on 16 vCPUs (AMD EPYC).", "r²SCAN+rVV10 single point in our DFT code, 2 runs (57 to 63 atoms): 175 to 176 s each on 16 vCPUs (AMD EPYC, Intel Xeon).", "r²SCAN+rVV10 single points on the whole and its two parts in our DFT code, 2 runs (57 to 63 atoms): 370 to 496 s each on 16 vCPUs (AMD EPYC, Intel Xeon).", "single point in r²SCAN+rVV10, in our DFT code, 2 runs (36 to 42 atoms): 247 to 423 s each on 8 vCPUs (Intel Xeon)."]}